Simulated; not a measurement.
{"formula": "V4As2N", "space_group": "Pbam", "property": "magnetic ground state among collinear orders", "method": {"name": "r²SCAN", "program": "dft", "known_error": "On metals of V to Ni other than oxides and halides in our tests, it told rightly whether a magnet has a net moment or is an antiferromagnet in 82 of 96, made strong magnets' net moments 14% too large on average, and gave moments to 13 of 22 that have no magnetic order. Its competing phases and elements may have used any of our builds. Put on one zero, their energies agreed within 0.13 meV per atom in nine of ten, but about one magnetic run in fifty ended in another state."}, "notes": ["The moments are spins alone, and a site's is that within a sphere whose radius is about 0.4 of its atom's shortest bond.", "A label such as V1 counts that element's sites, in the structure's order.", "The polarisation is averaged over about 0.1 eV.", "Moments that are too large can reverse the polarisation's sign, as they do in iron.", "In our tests r²SCAN made most magnetic metals' net moments too large, a few by over half. A weak moment can be several times too large, and even a large one may not be real."], "caution": "Some of these results are doubtful; see the notes after them.", "structure": {"cell": {"a": 6.261, "b": 9.262, "c": 3.13}, "sites": [["V", "4g", 0.1846, 0.0724, 0], ["V", "4h", 0.1301, 0.8065, 0.5], ["As", "4g", 0.0669, 0.3509, 0], ["N", "2b", 0, 0, 0.5]], "relaxed_in": "r²SCAN", "starting_structure": "a calculated one from the Alexandria database"}, "values": {"magnetic_order": "ferrimagnetic", "kind_of_order_is_decided_in_this_method": false, "net_moment_μB_per_formula_unit": 0.62, "magnetisation_T": 0.08, "site_moments_μB": {"V1": 0.79, "V2": -0.54, "N": -0.04}, "spin_polarisation_at_fermi_level_percent": 4, "list_of_orders": [{"order": "the ground state's order (spins opposed in none of the V1–V1 pairs at 2.67 Å, all of the V1–V2 pairs at 2.75 Å, none of the V1–V1 pairs at 3.13 Å, none at 4.12 Å and none at 4.54 Å)", "energy_meV_per_magnetic_atom": 0}, {"order": "spins opposed in none of the V1–V1 pairs at 2.67 Å, all at 3.13 Å, all at 4.12 Å and all at 4.54 Å (0.8 μB on only half of the V)", "energy_meV_per_magnetic_atom": 2.6}, {"order": "spins opposed in none of the V1–V1 pairs at 2.67 Å, all at 3.13 Å, all at 4.12 Å and none at 4.54 Å (0.6 μB on only half of the V)", "energy_meV_per_magnetic_atom": 15.8}]}, "ground_state": {"method": "r²SCAN", "program": "dft", "energy_above_hull_meV_per_atom": 92}, "notes_on_the_results": {"notes": ["By their coarse meshes of k-points, the list's energies can be several meV off.", "The magnetic order is undecided, since the lowest states are too close to rank with confidence. One of them has opposed spins and no net moment, and the values are for another. Spins are parallel out to 2.67 Å, and opposed in all of the V1–V2 pairs at 2.75 Å and in all at 2.91 Å. The pairs that N bridges at over 140° are V–N–V at 3.94 Å (180°) and 4.12 Å (180°), all parallel.", "This is the lowest state found from 48 collinear starts. The list's distances and energies, per V, are from rougher runs with fewer k-points, on the structure relaxed from parallel spins. Some spins of a parallel start turned over by themselves, so there is no relaxed parallel state to compare with. The list leaves out further states, from +19.5 up."]}}